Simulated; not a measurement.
{"formula": "CsBiVI6", "space_group": "P312", "property": "electric field gradients and quadrupole couplings", "method": {"name": "r²SCAN+U+rVV10 (U = 1 eV on V)", "program": "dft", "known_error": "In our tests on 74 crystals, none a known magnet or with a U, 83 quadrupole couplings lay typically 10% from the measured ones, but small ones can be far off, and in four salts with nearly degenerate d orbitals Fe's Mössbauer splittings were mostly 1.6 to 3 times too large."}, "notes": ["The gradients are for atoms at rest. Vzz is the tensor's principal value of largest size. A coupling is the size of eQVzz/h, for the isotope's tabulated quadrupole moment Q (Stone, IAEA, INDC(NDS)-0833, 2021, and for Bi arXiv:2503.19488). The gradients are calculated with harder PAW data than usual, which can change the gradients at elements other than Bi by about a tenth.", "Spin–orbit coupling is left out, which can move the gradients at and beside Bi and I. In our tests it moved some heavy elements' by next to nothing, and Bi's in Bi₂Se₃ by over half.", "The gradients are those of the magnetic state, whose order, uneven filling of the orbitals or slight distortion can give a site a gradient or an asymmetry that the structure's symmetry forbids. Where it makes a site's atoms differ, the largest is given. An NQR line leaves out the hyperfine field of that order, which would split it.", "The remaining notes are on the crystal's structure and ground state.", "In our tests on five chlorides and bromides, the gap in r²SCAN with a U was up to 1.5 eV too narrow.", "With spin–orbit coupling a gap in r²SCAN+U+rVV10 is usually too narrow, so it needn't be nearer the real one than the gap without.", "r²SCAN+U+rVV10 can choose the wrong magnetic order, or give one to a crystal that really has none."], "caution": "Some of these results are doubtful; see the notes after them.", "values": {"sites": {"Cs": {"Vzz_1e21_V_per_m2": -4.79, "asymmetry": 0.0, "isotope": "133Cs", "quadrupole_coupling_size_MHz": 0.397, "highest_NQR_line_MHz": 0.085}, "Bi": {"Vzz_1e21_V_per_m2": 1.6, "asymmetry": 0.0, "Vzz_axis": "along c", "isotope": "209Bi", "quadrupole_coupling_size_MHz": 16.3, "highest_NQR_line_MHz": 2.71}, "V": {"Vzz_1e21_V_per_m2": 0.087, "asymmetry": 0.0, "isotope": "51V", "quadrupole_coupling_size_MHz": 0.109, "highest_NQR_line_MHz": 0.023}, "I": {"Vzz_1e21_V_per_m2": -30.5, "asymmetry": 0.86, "isotope": "127I", "quadrupole_coupling_size_MHz": 507, "highest_NQR_line_MHz": 137}}}, "structure": {"cell": {"a": 7.611, "c": 8.563}, "sites": [["Cs", "1a", 0, 0, 0], ["Bi", "1d", "1/3", "2/3", 0.5], ["V", "1f", "2/3", "1/3", 0.5], ["I", "6l", 0.3722, 0.021, 0.3007]], "relaxed_in": "r²SCAN+U+rVV10 (U = 1 eV on V)", "starting_structure": "a calculated one from the Alexandria database"}, "ground_state": {"method": "r²SCAN+U+rVV10", "program": "dft", "energy_above_hull_meV_per_atom": 65, "magnetic_order": "ferromagnetic", "kind_of_order_is_decided_in_this_method": false}, "notes_on_the_results": {"notes": ["By Löwdin's projections, Bi's p orbital along the axis of Vzz holds 0.76 electrons, and the two across it 0.76 each on average. These counts move charge from anions to cations, so they compare only between sites with like neighbours, and to about 0.03 electron. In our tests an imbalance of under 0.2 electron followed the gradient poorly.", "Where the asymmetry is near 1, Vzz's sign and axis say little.", "The remaining notes are on the crystal's structure and ground state.", "The magnetic order is undecided, since the lowest states are too close to rank with confidence. The spins lie 7.6 Å or more apart and hardly couple, so they would be paramagnetic at all but the lowest temperatures.", "The gap depends on the order: in r²SCAN+U+rVV10 and on the same k-points, another state, with opposed spins and no net moment, has a gap that is 0.09 eV wider."]}, "run_times": {"this_property": ["r²SCAN+U+rVV10 single point with electric field gradients (9 atoms, 192 k-points, spin-polarised, 800 eV cutoff): 46 s on 16 vCPUs (AMD EPYC).", "r²SCAN+U+rVV10 single point (9 atoms, 192 k-points, spin-polarised): 54 s on 16 vCPUs (Intel Xeon).", "Together these used 27 vCPU-minutes."]}}